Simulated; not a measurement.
{"formula": "NiTh5Se4", "space_group": "I4/m", "property": "orbital make-up of the electronic states", "method": {"name": "r²SCAN+rVV10, with Löwdin's projections of the states", "program": "our DFT code", "known_error": "In our tests on 61 crystals, our DFT code and VASP agreed within 0.05 eV on a centre and 1 point on a share nine times in ten, but another choice of orbitals often changes a share by 10 to 60% of itself, and typically moves a centre by 0.1 eV, or by 0.3 for an early metal's d and 0.7 for a metal's p."}, "notes": ["Our DFT code projects the states on free atoms' orbitals, made orthogonal by Löwdin's method, and our own script averages over energy, so counts and shares are approximate.", "A shell's centre is the mean energy of the middle 80% of its filled states, over all its element's atoms, and its marks are the means around their 10% and 90% points. Its count includes its share of the bonds, so a formally empty shell has one too.", "Energies are from the Fermi level, and states are counted down to −12 eV, or −17 for Th 6d and Se 4p. A shell may have gaps between its marks, so its centre is a mean and needn't be a level. Weight in a distant band can pull a mark far out, and the centre too.", "Densities of states are of both spins, and are converged to about 5%, except beside narrow peaks and in dips. Those at the Fermi level are averaged over about 0.1 eV, so beside a steep edge they take in its tail.", "The rest of the states lies in shells that aren't named, such as most elements' outer s, or in no orbital, as between the atoms. Most metals' empty p shells aren't projected on, so their neighbours' counts and shares take in part of that weight.", "The d shell of Th is wide enough to take in part of the neighbours' states, so its weight in the filled states and at the Fermi level can be too high.", "The f shell of Th is empty in the free atom, so its count is mixed in from other states, and its weight in the filled states and at the Fermi level depends much on the projection.", "These states are calculated without spin–orbit coupling, which would split Se 4p, Th 5f and Th 6d."], "values": {"filled_shells": {"Ni 3d": {"electrons_per_atom": 8.7, "centre_eV": -2.58, "lower_mark_eV": -2.9, "upper_mark_eV": -1.8}, "Th 6d": {"electrons_per_atom": 2.8, "centre_eV": -2.87, "lower_mark_eV": null, "upper_mark_eV": -0.4}, "Th 5f": {"electrons_per_atom": 0.5, "centre_eV": -1.98, "lower_mark_eV": -5.0, "upper_mark_eV": -0.2}, "Se 4p": {"electrons_per_atom": 4.2, "centre_eV": -4.96, "lower_mark_eV": -6.0, "upper_mark_eV": -3.9}}, "states_at_the_fermi_level_per_eV_per_atom": 0.65, "mean_states_per_eV_per_atom_in_ranges_from_the_fermi_level": {"−1.5 to 0 eV": 0.66, "−0.3 to 0 eV": 0.69, "0 to 0.3 eV": 0.78, "0 to 1.5 eV": 1.2}, "shares_at_the_fermi_level_percent": {"Th 6d": 50, "Th 5f": 29, "Ni 3d": 5, "Se 4p": 4, "the rest": 12}, "states_at_the_fermi_level_per_eV_per_atom_of_its_element": {"Ni 3d": 0.32, "Th 6d": 0.65, "Th 5f": 0.37, "Se 4p": 0.069}}, "structure": {"cell": {"a": 9.371, "c": 5.908}, "sites": [["Ni", "2a", 0, 0, 0], ["Th", "2b", 0, 0, 0.5], ["Th", "8h", 0.0994, 0.2804, 0], ["Se", "8h", 0.1931, 0.5917, 0]], "relaxed_in": "r²SCAN+rVV10", "starting_structure": "a calculated one from the Alexandria database"}, "ground_state": {"method": "r²SCAN+rVV10", "program": "our DFT code", "energy_above_hull_meV_per_atom": 0, "magnetic_order": "none"}, "notes_on_the_results": {"notes": ["Part of Th 6d lies far down, among the s bands, which pull its lower mark down to −8.0 eV, so that isn't given as a value.", "Within 1.5 eV of the Fermi level the density of states, per eV and atom and averaged over about 0.1 eV, is highest (2.35) at the upper end of that range. Within 1.5 eV of the Fermi level it is lowest (0.21) at the lower end of that range."]}, "run_times": {"this_property": ["Our DFT code, r²SCAN+rVV10 single point with density of states (10 atoms, 7×7×7 k-mesh, 13×13×13 k-mesh for the density of states): 53 s on 16 vCPUs (Intel Xeon)."]}}